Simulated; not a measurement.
{"formula": "Ca2NiSi3", "space_group": "Fmmm", "property": "orbital make-up of the electronic states", "method": {"name": "r²SCAN, with Löwdin's projections of the states", "program": "our DFT code", "known_error": "In our tests on 61 crystals, our DFT code and VASP agreed within 0.05 eV on a centre and 1 point on a share nine times in ten, but another choice of orbitals often changes a share by 10 to 60% of itself, and typically moves a centre by 0.1 eV, or by 0.3 for an early metal's d and 0.7 for a metal's p."}, "notes": ["Our DFT code projects the states on free atoms' orbitals, made orthogonal by Löwdin's method, and our own script averages over energy, so counts and shares are approximate.", "A shell's centre is the mean energy of the middle 80% of its filled states, over all its element's atoms, and its marks are the means around their 10% and 90% points. Its count includes its share of the bonds, so a formally empty shell has one too.", "Energies are from the Fermi level, and states are counted down to −12 eV, or −17 for Si 3p. A shell may have gaps between its marks, so its centre is a mean and needn't be a level. Weight in a distant band can pull a mark far out, and the centre too.", "Densities of states are of both spins, and are converged to about 5%, except beside narrow peaks and in dips. Those at the Fermi level are averaged over about 0.1 eV, so beside a steep edge they take in its tail.", "The rest of the states lies in shells that aren't named, such as most elements' outer s, or in no orbital, as between the atoms. Most metals' empty p shells aren't projected on, so their neighbours' counts and shares take in part of that weight.", "The empty d shell of Ca is projected on for the shares, and not for the counts.", "The d shell of Ca is wide enough to take in part of the neighbours' states, so its weight at the Fermi level can be too high."], "structure": {"cell": {"a": 7.957, "b": 8.69, "c": 13.783}, "sites": [["Ca", "8f", 0.25, 0.25, 0.25], ["Ca", "8h", 0, 0.2498, 0], ["Ni", "8i", 0, 0, 0.1669], ["Si", "8i", 0, 0, 0.3282], ["Si", "16n", 0.2418, 0, 0.0861]], "relaxed_in": "r²SCAN", "starting_structure": "a calculated one from the Alexandria database"}, "values": {"filled_shells": {"Ni 3d": {"electrons_per_atom": 9.0, "centre_eV": -1.76, "lower_mark_eV": -3.0, "upper_mark_eV": -0.8}, "Si 3p": {"electrons_per_atom": 3.4, "centre_eV": -2.83, "lower_mark_eV": -6.6, "upper_mark_eV": -0.6}}, "states_at_the_fermi_level_per_eV_per_atom": 0.37, "mean_states_per_eV_per_atom_in_ranges_from_the_fermi_level": {"−1.5 to 0 eV": 0.8, "−0.3 to 0 eV": 0.44, "0 to 0.3 eV": 0.36, "0 to 1.5 eV": 0.29}, "shares_at_the_fermi_level_percent": {"Si 3p": 45, "Ca 3d": 24, "Ni 3d": 21, "the rest": 10}, "states_at_the_fermi_level_per_eV_per_atom_of_its_element": {"Ca 3d": 0.26, "Ni 3d": 0.48, "Si 3p": 0.33}}, "ground_state": {"method": "r²SCAN", "program": "our DFT code", "energy_above_hull_meV_per_atom": 8, "magnetic_order": "none"}, "notes_on_the_results": {"notes": ["Within 1.5 eV of the Fermi level the density of states, per eV and atom and averaged over about 0.1 eV, is highest (1.50) at −1.45 eV. It stays above half of that from −2.78 to −0.78 eV, which reaches beyond those 1.5 eV. Within 1.5 eV of the Fermi level it is lowest (0.14) at +0.65 eV."]}, "run_times": {"this_property": ["Our DFT code, r²SCAN single point with density of states, 2 runs (12 atoms, 7×7×7 k-mesh, 12×12×12 k-mesh for the density of states): 23 to 38 s each on 16 vCPUs (AMD EPYC).", "Of these, the runs added for the analysis of the shells (methods run: r²SCAN) used 10 vCPU-minutes.", "Of these, the runs added for the analysis of the Fermi level (methods run: r²SCAN) used 6.1 vCPU-minutes.", "A calculation may also rest on runs that weren't added for it."]}}